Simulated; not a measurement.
{"title": "Mg dissolved in orthorhombic MoN", "series": ["Guests in orthorhombic MoN, between the sites", "Guests in orthorhombic MoN, on the Mo site", "Mg in conducting nitrides, between the sites", "Mg in conducting nitrides, on a metal's site"], "method": "Plane-wave PAW DFT in our DFT code, in a neutral periodic cell of the ideal crystal, of fixed size, at 0 K, with no zero-point energy or spin–orbit coupling. The learned potential PET-OMat-S 1.0 proposed starting structures, and gives none of the values. r²SCAN relaxed them with quicker settings: a 2×2×2 k-mesh, a smearing of 0.2 eV, coarser grids, larger cores for a host's late metals, and plane waves that fade out around 390 eV. r²SCAN's energies are single points at those structures, on a 7×7×6 mesh (interpolated from a coarser one) with that cutoff at 510 eV and a search for lower electronic and magnetic states, and are extrapolated from a smearing of 0.1 eV to none. PBEsol, RPBE and optB86b-vdW gave single points on the coarse mesh, with spin only where r²SCAN has moments and with those structures stretched to each one's own lattice, and take r²SCAN's correction for the mesh.", "definitions": "A solution energy is that of putting one guest atom in the crystal, and is positive where that costs energy. The guest comes from hexagonal close-packed Mg. A removed host atom goes to a reservoir at either of two limits. Each is where the host meets that pure element (body-centred cubic Mo; N₂ gas) or, if that comes first, where the other element's vacancies cost nothing. Each method has its own limits, which are named as in r²SCAN. These are outer bounds, which ignore antisites, the host's other compounds and any that the guest would form. A relaxation volume is by how much the defect would swell the crystal at a fixed shape (which the bulk modulus also assumes), from the cell's pressure. The strain energy is roughly what that swelling would take off the solution energy, and hasn't been taken off. A route's highest saddle includes the making of any vacancy, and so is its activation energy in equilibrium, along its easiest direction. Routes and sites that aren't listed aren't compared, and may be lower.", "known_errors": "These solution energies haven't been checked against measurements. Interstitials' barriers in compounds haven't been checked against measurements. In compounds, activation energies were on average 51% off the measured ones, and 9 of 10 were too high. That misses our mark for the values. In tests, a final mesh 1.6 times as dense moved 9 solution energies by 0.03 eV on average (0.9% of their size, and 0.06 eV at most). Cells of twice the size moved 15 solution energies by 0.05 eV on average (1.4% of their size, and 0.19 eV at most). VASP in our DFT code's place moved 9 solution energies by 0.01 eV on average (0.3% of their size, and 0.03 eV at most).", "doubts": ["Some of these results are doubtful; see the notes after them."], "host": {"name": "orthorhombic MoN", "structure": "MnP type, a distortion of the NiAs stacking, as a model of the hexagonal δ phase, which is unstable at 0 K in r²SCAN", "space_group": "Pnma (62)", "r²SCAN lattice constants, Å": [5.619, 2.854, 5.016], "r²SCAN bulk modulus, GPa": 355, "supercell": "96 sites, at least 10.24 Å from their images", "formation energy, eV per atom": {"r²SCAN": -0.51, "PBEsol": -0.61, "RPBE": -0.22, "optB86b-vdW": -0.59}, "r²SCAN mean Bader charges, e": {"Mo": 1.48, "N": -1.48}, "r²SCAN chemical potentials, in eV from the pure elements'": {"Mo-rich": {"Mo": 0.0, "N": -1.03}, "N-rich": {"Mo": -1.03, "N": 0.0}}}, "sites": {"on the Mo site": {"solution energy, eV": {"against pure Mo": {"r²SCAN": -0.76, "PBEsol": -0.54, "RPBE": -0.7, "optB86b-vdW": -0.67}, "Mo-rich": {"r²SCAN": -0.76, "PBEsol": -0.54, "RPBE": -0.7, "optB86b-vdW": -0.67}, "N-rich": {"r²SCAN": -1.79, "PBEsol": -1.61, "RPBE": -1.14, "optB86b-vdW": -1.74}}, "agreement": "r²SCAN, PBEsol, RPBE and optB86b-vdW put its value against pure Mo from -0.76 to -0.54 eV, a spread of 29% of r²SCAN's value.", "in r²SCAN": {"guest's nearest atoms' distances, Å": {"N": [2.13, 2.15, 2.17, 2.18, 2.19, 2.23], "Mo": [2.76]}, "guest's Bader charge, e": 1.71, "guest's Bader volume, Å³": 4.4, "guest's moment, μB": 0.0, "relaxation volume, Å³": -0.8, "those distances in the perfect crystal, Å": {"N": [2.15, 2.18, 2.18, 2.18, 2.18, 2.22], "Mo": [2.65, 2.65]}, "guest's distance from the site, Å": 0.14, "largest move of a host atom, Å": 0.14, "strain energy of the fixed cell, eV": 0.0, "atoms around the guest (x y z from it, Å)": "N 1.31 1.44 -0.85; N 1.36 -1.45 -0.81; N -1.40 -1.42 0.86; N -1.33 -0.02 -1.72; N -1.43 1.43 0.85; N 1.46 0.01 1.69; Mo -2.76 -0.05 -0.14; Mo 2.77 0.06 -0.12; Mo 0.04 1.55 2.45; Mo 0.04 -1.55 2.46; Mo 0.02 2.92 0.14; Mo 0.02 -2.92 0.15; Mo 0.04 -1.50 -2.63; Mo 0.04 1.48 -2.66"}}, "added, as an interstitial": {"solution energy, eV": {"r²SCAN": 7.21, "PBEsol": 7.28, "RPBE": 6.68, "optB86b-vdW": 7.0}, "agreement": "r²SCAN, PBEsol, RPBE and optB86b-vdW put it from 6.68 to 7.28 eV, a spread of 8% of r²SCAN's value.", "in r²SCAN": {"form": "The guest lies off the sites, 1.66 Å from the nearest.", "guest's nearest atoms' distances, Å": {"N": [1.87, 1.88, 1.88, 2.13], "Mo": [2.29, 2.31, 2.32]}, "guest's Bader charge, e": 1.61, "guest's Bader volume, Å³": 3.5, "guest's moment, μB": 0.0, "relaxation volume, Å³": 15.5, "atoms around the guest (x y z from it, Å)": "N -0.44 1.54 -0.96; N -0.37 -1.61 -0.89; N -0.58 -0.03 1.79; N 2.13 -0.03 -0.01; Mo 1.05 1.70 1.11; Mo 1.03 -1.75 1.09; Mo 1.03 -0.09 -2.08; Mo -1.91 -0.08 -1.62; Mo -1.91 1.53 0.72; Mo -1.90 -1.60 0.73; N -3.31 -0.03 -0.03; N -0.55 2.83 1.74; Mo 0.98 0.01 3.24; N -0.55 -2.94 1.73; N -0.52 -0.07 -3.44", "strain energy of the fixed cell, eV": 0.28}}}, "compared": {"Mo-rich": {"lowest of these sites": {"r²SCAN": "Mo site", "PBEsol": "Mo site", "RPBE": "Mo site", "optB86b-vdW": "Mo site"}, "each route's highest saddle over the guest on its lowest site, eV": {"as an interstitial": {"r²SCAN": 9.71, "PBEsol": 10.25, "RPBE": 9.47, "optB86b-vdW": 9.85}, "by Mo vacancies": {"r²SCAN": 3.57, "PBEsol": 4.01, "RPBE": 3.04, "optB86b-vdW": 3.86}}, "lowest of these routes": {"r²SCAN": "by Mo vacancies", "PBEsol": "by Mo vacancies", "RPBE": "by Mo vacancies", "optB86b-vdW": "by Mo vacancies"}}, "N-rich": {"lowest of these sites": {"r²SCAN": "Mo site", "PBEsol": "Mo site", "RPBE": "Mo site", "optB86b-vdW": "Mo site"}, "each route's highest saddle over the guest on its lowest site, or in a pair with a vacancy where that lies lower, eV": {"as an interstitial": {"r²SCAN": 11.07, "PBEsol": 11.6, "RPBE": 10.18, "optB86b-vdW": 11.22}, "by Mo vacancies": {"r²SCAN": 2.88, "PBEsol": 3.23, "RPBE": 2.87, "optB86b-vdW": 3.08}}, "such a pair's depth under the lowest site, with its vacancy paid for and with no clusters, eV": {"on Mo sites": {"r²SCAN": 0.34, "PBEsol": 0.29, "RPBE": 0.27, "optB86b-vdW": 0.29}}, "lowest of these routes": {"r²SCAN": "by Mo vacancies", "PBEsol": "by Mo vacancies", "RPBE": "by Mo vacancies", "optB86b-vdW": "by Mo vacancies"}}}, "notes_on_the_results": {"doubts": ["With the quicker settings the perfect supercell distorts by itself, and gains 0.07 eV. Its defects may distort it differently, so their energies are uncertain by about that much.", "The route as an interstitial has doubts, which its own record lists.", "The route by Mo vacancies has doubts, which its own record lists."]}, "run_times": ["r²SCAN relaxation of the perfect supercell, in our DFT code (96 atoms): 48 s on 16 vCPUs (AMD EPYC).", "r²SCAN single points at the full cutoff, on the fine mesh with a search for lower electronic states, and on the coarse mesh, in our DFT code (96 atoms): 607 s on 16 vCPUs (AMD EPYC).", "single points in PBEsol, RPBE, optB86b-vdW, in our DFT code (96 atoms): 63 s on 8 vCPUs (AMD EPYC).", "relaxations of a reference crystal or molecule in each functional, in our DFT code, 8 runs (1 to 8 atoms): 6 to 66 s each on 8 vCPUs (AMD EPYC).", "a search for single sites' forms with the learned potential PET-OMat-S 1.0, which only proposes structures (96 atoms): 65 s on 4 vCPUs (AMD EPYC).", "r²SCAN relaxations of one site, in our DFT code (96 atoms): 126 s on 8 vCPUs (AMD EPYC 9755).", "r²SCAN single points at the full cutoff, on the fine mesh with a search for lower electronic states, and on the coarse mesh, in our DFT code, 8 runs (96 to 97 atoms): 29 to 41 s each on one H100.", "single points in PBEsol, RPBE, optB86b-vdW, in our DFT code, 2 runs (96 to 97 atoms): 10 to 44 s each on one H100.", "a search for forms and paths with the learned potential PET-OMat-S 1.0, which only proposes structures (97 atoms): 1,019 s on 8 vCPUs (Intel Xeon).", "a stretch of the search for the lowest path, which is many r²SCAN relaxations and elastic bands, in our DFT code (97 atoms): 531 s on one H100."]}